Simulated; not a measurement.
{"formula": "Y2Fe2Si2B", "space_group": "C2/m", "property": "magnetic ground state among collinear orders", "method": {"name": "r²SCAN", "program": "dft", "known_error": "On metals of V to Ni other than oxides and halides in our tests, it told rightly whether a magnet has a net moment or is an antiferromagnet in 82 of 96, made strong magnets' net moments 14% too large on average, and gave moments to 13 of 22 that have no magnetic order. Its competing phases and elements may have used any of our builds. Put on one zero, their energies agreed within 0.13 meV per atom in nine of ten, but about one magnetic run in fifty ended in another state."}, "notes": ["The moments are spins alone, and a site's is that within a sphere whose radius is about 0.4 of its atom's shortest bond.", "r²SCAN puts the magnetic metals Cr, Fe and Co too low in energy beside many of their compounds, so one that has been made can seem unstable, most of all where that element is among its competing phases.", "Plain r²SCAN's moments in the antiferromagnetic metals that we tested were about right where the measured ones are large, but 1 to 2 μB too high where those are about 2 μB or less. Plain r²SCAN also gives moments, small or large, to many metals that have no magnetic order."], "caution": "Some of these results are doubtful; see the notes after them.", "values": {"magnetic_order": "antiferromagnetic", "kind_of_order_is_decided_in_this_method": true, "net_moment_μB_per_formula_unit": 0.0, "site_moments_μB": {"Fe": [1.15, -1.15]}, "list_of_orders": [{"order": "the ground state's order (spins opposed in all of the Fe–Fe pairs at 2.87 Å, all at 3.70 Å and all at 4.92 Å)", "energy_meV_per_magnetic_atom": -17.4}, {"order": "spins opposed in half of the Fe–Fe pairs at 2.87 Å, all at 3.70 Å and none at 4.92 Å (0.5 μB on Fe)", "energy_meV_per_magnetic_atom": -1.8}, {"order": "spins opposed in all of the Fe–Fe pairs at 2.87 Å, none at 3.70 Å and all at 4.92 Å (0.4 μB on Fe)", "energy_meV_per_magnetic_atom": -1.3}, {"order": "no moments", "energy_meV_per_magnetic_atom": 0}]}, "structure": {"cell": {"a": 10.48, "b": 4.038, "c": 6.84, "beta": 129.22}, "sites": [["Y", "4i", 0.4404, 0, 0.1791], ["Fe", "4i", 0.2089, 0, 0.3159], ["Si", "4i", 0.1657, 0, 0.6059], ["B", "2a", 0, 0, 0]], "relaxed_in": "r²SCAN", "starting_structure": "a calculated one, made by putting other elements into a structure from the Materials Project or the Crystallography Open Database and relaxing it with the learned potential PET-OMat"}, "ground_state": {"method": "r²SCAN", "program": "dft", "energy_above_hull_meV_per_atom": 46}, "notes_on_the_results": {"notes": ["By their coarse meshes of k-points, the list's energies can be several meV off.", "Spins are opposed in all of the Fe–Fe pairs at 2.90 Å and in all at 3.73 Å. The spins form alternating (001) layers, 1.9 to 3.3 Å apart.", "This is the lowest state found from 19 collinear starts. The list's distances and energies, per Fe, are from rougher runs with fewer k-points, on the structure relaxed from parallel spins. With the two compared states relaxed and with the full k-points, this state lies 29 meV per Fe below the state without moments."]}}